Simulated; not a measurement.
{"formula": "BaAlGe", "space_group": "P6_3/mmc", "property": "electric field gradients and quadrupole couplings", "method": {"name": "r²SCAN", "program": "dft", "known_error": "In our tests on 74 crystals, 83 quadrupole couplings of various elements lay typically 10% from the measured ones, and within 25% four times in five, though small ones can be far off."}, "notes": ["The gradients are for atoms at rest. Vzz is the tensor's principal value of largest size. A coupling is the size of eQVzz/h, for the isotope's tabulated quadrupole moment Q (Stone, IAEA, INDC(NDS)-0833, 2021). A site's number counts its element's sites in the structure's order."], "caution": "Some of these results are doubtful; see the notes after them.", "structure": {"cell": {"a": 4.348, "c": 20.846}, "sites": [["Ba", "2a", 0, 0, 0], ["Ba", "2b", 0, 0, 0.25], ["Al", "4f", "1/3", "2/3", 0.1269], ["Ge", "4f", "1/3", "2/3", 0.6229]], "relaxed_in": "r²SCAN", "starting_structure": "a calculated one from the Alexandria database"}, "values": {"sites": {"Ba1": {"Vzz_1e21_V_per_m2": -1.66, "asymmetry": 0.0, "isotope": "137Ba", "quadrupole_coupling_size_MHz": 9.46, "highest_NQR_line_MHz": 4.73}, "Ba2": {"Vzz_1e21_V_per_m2": -0.04}, "Al": {"Vzz_1e21_V_per_m2": 0.05, "asymmetry": 0.0, "Vzz_axis": "along c", "isotope": "27Al", "quadrupole_coupling_size_MHz": 0.161, "highest_NQR_line_MHz": 0.048}, "Ge": {"Vzz_1e21_V_per_m2": -0.8, "asymmetry": 0.0, "isotope": "73Ge", "quadrupole_coupling_size_MHz": 3.79, "highest_NQR_line_MHz": 0.632}}}, "ground_state": {"method": "r²SCAN", "program": "dft", "energy_above_hull_meV_per_atom": 0, "magnetic_order": "none"}, "notes_on_the_results": {"notes": ["At Al, a coarser mesh of k-points changes the gradient by 78%.", "By Löwdin's projections, Al's p orbital along the axis of Vzz holds 0.82 electrons, and the two across it 0.65 each on average. These counts move charge from anions to cations, so they compare only between sites with like neighbours, and to about 0.03 electron. In our tests an imbalance of under 0.2 electron followed the gradient poorly.", "At Ba1, Ba2 and Ge, a coarser mesh of k-points may change the gradient by up to a quarter, or by 0.04 × 10²¹ V/m² where it is small.", "At Ba2 the asymmetry comes out as 0.00, and 137Ba's coupling and highest NQR line as 0.203 and 0.101 MHz. Only Vzz is given as a value, and it shows only that the gradient is near zero, since in a metal so small a one may be mostly the k-mesh's noise."]}, "run_times": {"this_property": ["r²SCAN single point with electric field gradients (12 atoms, 675 k-points): 7 s on 16 vCPUs (AMD EPYC).", "r²SCAN single point with electric field gradients (12 atoms, 432 k-points): 16 s on 4 vCPUs (AMD EPYC).", "r²SCAN single point (12 atoms, 432 k-points): 21 s on 4 vCPUs (AMD EPYC).", "Together these used 4.3 vCPU-minutes."]}}